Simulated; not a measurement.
{"formula": "NbNiGa", "space_group": "F-43m", "property": "second-order optical susceptibility", "method": {"name": "r²SCAN perturbation theory to third order, for the electrons at low frequency with the ions held", "program": "The DFT code, with our own scripts for the figures over directions", "known_error": "The error of these figures isn't known, since our tests against measurement counted no such run."}, "notes": ["The response has local fields but no excitons, and keeps r²SCAN's own gap, which is about 0.3 eV on its k-mesh, though a mesh can miss the band edges.", "A direction in square brackets is a lattice vector's.", "The remaining notes are on the crystal's structure and ground state.", "In an intermetallic compound, boride, carbide or silicide of a transition metal, the gap in r²SCAN can be too wide as well as too narrow."], "caution": "Some of these results are doubtful; see the notes after them.", "values": {"powder_d_pm_per_V": null, "largest_d_with_pump_and_harmonic_polarised_alike_pm_per_V": null}, "structure": {"cell": {"a": 5.71}, "sites": [["Nb", "4a", 0, 0, 0], ["Ni", "4c", 0.25, 0.25, 0.25], ["Ga", "4b", 0.5, 0.5, 0.5]], "relaxed_in": "r²SCAN", "starting_structure": "a calculated one from the Alexandria database"}, "ground_state": {"method": "r²SCAN", "program": "dft", "energy_above_hull_meV_per_atom": 0, "magnetic_order": "none"}, "notes_on_the_results": {"notes": ["This run failed a check, so its figures are only in these notes, as calculated, and aren't given as values. In r²SCAN the least direct gap is only 0.33 eV, under our limit of 0.7 eV, below which a response of third order depends strongly on the gap, and may not be converged.", "d = χ⁽²⁾/2 in pm/V, with x, y and z along a, b and c: d₁₄ = −1763, and symmetry gives the rest.", "Kurtz and Perry's root mean square over orientations, as for a powder, is 1490 pm/V. With the pump and its harmonic polarised alike, d reaches 2036 pm/V, along [111].", "The electrons' refractive index at low frequency is 5.384. Miller's ratio, the powder's d over the cube of the mean susceptibility of 28.0, is 0.068 pm/V. The run bounds its own numerical error at 0.40 pm/V in an entry of d."]}, "run_times": {"this_property": ["r²SCAN DFPT Raman tensors and χ⁽²⁾ with their ground state (3 atoms, 6×6×6 k-mesh, 11×11×11 k-mesh for the density and further k-points of its own for the field's response): 83 s on 16 vCPUs (AMD EPYC)."]}}